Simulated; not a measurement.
{"title": "Diffusion of Re through W₂C, by W vacancies", "series": ["Guests in W₂C, on the W site", "Re in conducting carbides, on a metal's site"], "method": "Plane-wave PAW DFT in our DFT code, in a neutral periodic cell of the ideal crystal, of fixed size, at 0 K, with no zero-point energy or spin–orbit coupling. The learned potential PET-OMat-S 1.0 proposed starting structures, and gives none of the values. r²SCAN relaxed them with quicker settings: a 2×2×2 k-mesh, a smearing of 0.2 eV, coarser grids, larger cores for a host's late metals, and plane waves that fade out around 390 eV. r²SCAN's energies are single points at those structures, on a 6×6×6 mesh (interpolated from a coarser one) with that cutoff at 450 eV and a search for lower electronic and magnetic states, and are extrapolated from a smearing of 0.1 eV to none. PBEsol, RPBE and optB86b-vdW gave single points on the coarse mesh, with spin only where r²SCAN has moments and with those structures stretched to each one's own lattice, and take r²SCAN's correction for the mesh.", "search": "The potential found 29 forms and tried 131 paths between them. r²SCAN then made 15 relaxations, screened the saddles that could matter by single points, and made 18 climbing-image elastic bands, from bent starts. No saddle's vibrations were calculated. The search allows one vacancy, within 5.3 Å of the guest, and at most one host atom on a wrong site, so it leaves out clusters of vacancies. This is diffusion through the perfect lattice, while in a real film grain boundaries are often much faster.", "definitions": "The migration barrier is the highest saddle of the lowest path found on which the guest can travel without end, over the defect's lowest form. The pair has to travel as a whole, so the vacancy must also get round the guest, or leave it and come back. A binding energy is positive where the two attract. The activation energies are the highest saddle over the lone guest on its site, with and without the cost of making the vacancy, and hold at low temperature while few guests are paired. But where a vacancy costs less than the binding energy, most guests on these sites are paired in equilibrium, so the one with equilibrium vacancies counts from the pair, and equals the migration barrier. Clusters aren't allowed for. A guest that prefers another sort of site has to pay that difference too. A removed host atom goes to a reservoir at either of two limits. Each is where the host meets that pure element (body-centred cubic W; diamond) or, if that comes first, where the other element's vacancies cost nothing. Each method has its own limits, which are named as in r²SCAN. These are outer bounds, which ignore antisites, the host's other compounds and any that the guest would form. A relaxation volume is by how much the defect would swell the crystal at a fixed shape (which the bulk modulus also assumes), and directions are on the conventional cell's three axes.", "known_errors": "Against measurements, the main method's activation energies with equilibrium vacancies, taken at a pure element's chemical potential or midway between the two and not at these records' narrower limits, were 51% off on average (2.25 eV, and at worst 101% too high, for Mo in MoSi₂) for 10 cases in TiC, ZrC, NbC, NiAl, MoSi₂, TiSi₂, CoSi₂ and TiN, and 9 were too high. That misses our mark for the values. The other functionals erred alike. The cell's size and the search's limits explain a part. The rest, which wasn't tested, is probably that real samples are off stoichiometry, and diffuse by clusters of defects or along boundaries. So diffusion in a real film may be many decades faster. The barrier wasn't checked apart from the other terms. In tests, a final mesh 1.6 times as dense moved 9 barriers by 0.01 eV on average (0.4% of their size, and 0.03 eV at most), and 21 vacancies' formation energies by 0.03 eV on average (1.4% of their size, and 0.13 eV at most). Cells of twice the size moved 14 barriers by 0.09 eV on average (3.0% of their size, and 0.39 eV at most), and 12 vacancies' formation energies by 0.07 eV on average (2.3% of their size, and 0.29 eV at most). VASP in our DFT code's place moved 7 barriers by 0.01 eV on average (0.3% of their size, and 0.02 eV at most), and 4 vacancies' formation energies by 0.01 eV on average (0.3% of their size, and 0.02 eV at most). The search can miss a lower path or form. Of 53 routes that a test searched again, twice as hard and with other potentials, 4 ended with a saddle or a resting form over 0.1 eV lower, and 2 with one that much higher, by up to 23% of the barrier. Binding energies are less sure in proportion. The denser mesh moved 7 of them by 0.03 eV on average (9% of their size, and 0.06 eV at most), and the larger cells moved 10 by 0.04 eV (10%, and 0.14 eV at most).", "host": {"name": "W₂C", "structure": "ε-Fe₂N type, a hexagonal metal with half its octahedral holes filled", "space_group": "P-31m (162)", "r²SCAN lattice constants, Å": [5.226, 5.226, 4.745], "r²SCAN bulk modulus, GPa": 352, "supercell": "108 sites, at least 11.48 Å from their images", "formation energy, eV per atom": {"r²SCAN": -0.03, "PBEsol": -0.08, "RPBE": -0.05, "optB86b-vdW": -0.07}, "r²SCAN mean Bader charges, e": {"W": 0.89, "C": -1.78}, "r²SCAN chemical potentials, in eV from the pure elements'": {"W-rich": {"W": 0.0, "C": -0.08}, "C-rich": {"W": -0.04, "C": 0.0}}}, "values": {"migration barrier, eV": {"r²SCAN": 2.77, "PBEsol": 2.79, "RPBE": 2.75, "optB86b-vdW": 2.69}, "vacancy's formation energy, eV": {"against pure W": {"r²SCAN": 1.42, "PBEsol": 1.89, "RPBE": 1.39, "optB86b-vdW": 1.72}, "W-rich": {"r²SCAN": 1.42, "PBEsol": 1.87, "RPBE": 1.37, "optB86b-vdW": 1.7}, "C-rich": {"r²SCAN": 1.38, "PBEsol": 1.76, "RPBE": 1.31, "optB86b-vdW": 1.62}}, "activation energy with equilibrium vacancies, eV": {"W-rich": {"r²SCAN": 3.92, "PBEsol": 4.42, "RPBE": 3.88, "optB86b-vdW": 4.16}, "C-rich": {"r²SCAN": 3.88, "PBEsol": 4.32, "RPBE": 3.82, "optB86b-vdW": 4.08}}, "binding energy of the lowest pair, eV": {"r²SCAN": 0.27, "PBEsol": 0.24, "RPBE": 0.24, "optB86b-vdW": 0.23}, "activation energy at a fixed concentration of vacancies, eV": {"r²SCAN": 2.5, "PBEsol": 2.55, "RPBE": 2.51, "optB86b-vdW": 2.45}, "r²SCAN binding energy of a pair 5.17 Å apart, partly with the quicker settings, eV": 0.03, "the path's highest hop that moves the guest": {"in which": "the guest moves 3.01 Å", "its top over the lowest pair, eV": {"r²SCAN": 2.76, "PBEsol": 2.79, "RPBE": 2.72, "optB86b-vdW": 2.68}}, "directions": "That barrier is for travel along [0 0 1] or any equivalent. A vacancy that goes further than 5.3 Å from the guest wasn't tried, and might open more directions at that barrier.", "migration barrier in all three dimensions (an upper bound), eV": {"r²SCAN": 3.16, "PBEsol": 3.14, "RPBE": 3.14, "optB86b-vdW": 2.99}, "agreement": "r²SCAN, PBEsol, RPBE and optB86b-vdW put the migration barrier from 2.69 to 2.79 eV, a spread of 4% of r²SCAN's value."}, "rates": {"about": "Each is log₁₀ of a rate in s⁻¹, as ν exp(−E/kT) with that functional's energy. ν is 2.7 THz, the frequency in a sine-shaped well of the limiting hop's r²SCAN height, length and mass. That leaves out the entropy and the number of equivalent hops, which can add two or more decades, and an error of 0.1 eV is 0.75 decades at 400 °C.", "one pair's passages over the highest saddle": {"100 °C": {"r²SCAN": -25.0, "PBEsol": -25.2, "RPBE": -24.7, "optB86b-vdW": -23.9}, "400 °C": {"r²SCAN": -8.3, "PBEsol": -8.4, "RPBE": -8.1, "optB86b-vdW": -7.7}, "800 °C": {"r²SCAN": -0.6, "PBEsol": -0.7, "RPBE": -0.5, "optB86b-vdW": -0.2}}}, "the lowest form, in r²SCAN": {"form": "The guest is on a site of W, 0.17 Å from its centre. Empty site: W (3.1 Å from the guest).", "guest's nearest atoms' distances, Å": {"C": [2.07, 2.08, 2.08]}, "guest's Bader charge, e": 0.38, "guest's Bader volume, Å³": 16.5, "guest's moment, μB": 0.0, "relaxation volume, Å³": -4.8, "atoms around the guest (x y z from it, Å)": "C -0.78 -1.35 1.36; C -0.80 1.60 -1.07; C 1.79 0.11 -1.07; W -1.70 0.12 -2.30; W 0.95 -1.41 -2.30; W -2.50 -1.40 0.13; W 0.04 -2.87 0.13; W 0.94 1.63 -2.26; W -2.49 1.59 0.16; W 2.62 -1.36 0.16; W -1.67 0.18 2.48; W 0.99 -1.36 2.48; W 0.13 3.10 0.15; W 2.62 1.66 0.15"}, "the highest saddle, in r²SCAN": {"on a hop in which": "an atom of W moves 2.98 Å", "that atom's nearest atoms' distances, Å": {"C": [2.07, 2.09, 2.37, 2.48], "W": [2.61], "Re": [2.61]}, "guest's nearest atoms' distances, Å": {"C": [2.06, 2.1, 2.17], "W": [2.61]}, "guest's Bader charge, e": 0.29, "guest's Bader volume, Å³": 14.8, "guest's moment, μB": 0.0, "relaxation volume, Å³": -4.3, "atoms around the guest (x y z from it, Å)": "C 1.60 -0.19 -1.29; C -1.05 1.20 -1.38; C -1.11 -1.68 0.82; W -2.00 -1.32 -1.04; W 0.74 1.37 2.29; W -0.17 2.80 -0.10; W 2.49 1.37 -0.11; W 0.63 -1.69 2.21; W 0.74 1.34 -2.47; W -1.93 -0.27 2.16; W 2.45 -1.71 -0.10; W 0.62 -1.68 -2.43; W -2.78 1.34 -0.21; W -0.13 -3.34 -0.05; C 1.59 2.84 1.07"}, "path": {"about": "Energies here are r²SCAN's with the quicker settings, over form A, which is the lowest with the final ones. These hops can be repeated without end, and each round advances the guest by 4.75 Å along [0 0 1] on average.", "forms": {"A": {"energy, eV": 0.0, "form": "The guest is on a site of W, 0.17 Å from its centre. Empty site: W (3.1 Å from the guest)."}, "B": {"energy, eV": 0.11, "form": "The guest is on a site of W, 0.09 Å from its centre. Empty site: W (4.1 Å from the guest)."}, "C": {"energy, eV": 0.26, "form": "The guest is on a site of W, 0.04 Å from its centre. Empty site: W (3.0 Å from the guest)."}, "D": {"energy, eV": 0.2, "form": "The guest is on a site of W, 0.11 Å from its centre. Empty site: W (3.0 Å from the guest)."}, "E": {"energy, eV": 0.19, "form": "The guest is on a site of W, 0.14 Å from its centre. Empty site: W (2.9 Å from the guest)."}}, "hops": [{"from": "B", "to": "C", "in which": "an atom of W moves 2.79 Å", "top, eV": 2.28}, {"from": "C", "to": "D", "in which": "an atom of W moves 2.98 Å", "top, eV": 2.74}, {"from": "D", "to": "D", "in which": "the guest moves 3.01 Å", "top, eV": 2.75}, {"from": "D", "to": "C", "in which": "an atom of W moves 2.98 Å", "top, eV": 2.74}, {"from": "C", "to": "E", "in which": "an atom of W moves 2.79 Å", "top, eV": 2.28}, {"from": "E", "to": "E", "in which": "the guest moves 2.83 Å", "top, eV": 2.07}, {"from": "E", "to": "C", "in which": "an atom of W moves 2.79 Å", "top, eV": 2.28}, {"from": "C", "to": "B", "in which": "an atom of W moves 2.79 Å", "top, eV": 2.28}]}, "run_times": ["r²SCAN relaxation of the perfect supercell, in our DFT code (108 atoms): 67 s on 16 vCPUs (AMD EPYC).", "r²SCAN single points at the full cutoff, on the fine mesh with a search for lower electronic states, and on the coarse mesh, in our DFT code, 2 runs (107 to 108 atoms): 309 to 324 s each on 32 vCPUs (AMD EPYC).", "single points in PBEsol, RPBE, optB86b-vdW, in our DFT code, 2 runs (107 to 108 atoms): 104 to 134 s each on 8 vCPUs (AMD EPYC).", "relaxations of a reference crystal or molecule in each functional, in our DFT code, 8 runs (1 to 9 atoms): 5 to 50 s each on 8 vCPUs (AMD EPYC).", "a search for forms and paths with the learned potential PET-OMat-S 1.0, which only proposes structures (107 atoms): 921 s on 8 vCPUs (Intel Xeon).", "a stretch of the search for the lowest path, which is many r²SCAN relaxations and elastic bands, in our DFT code (107 atoms): 327 s on one H100.", "r²SCAN single points at the full cutoff, on the fine mesh with a search for lower electronic states, and on the coarse mesh, in our DFT code, 7 runs (107 to 108 atoms): 31 to 45 s each on one H100.", "single points in PBEsol, RPBE, optB86b-vdW, in our DFT code, 2 runs (107 to 108 atoms): 10 to 33 s each on one H100.", "a search for single sites' forms with the learned potential PET-OMat-S 1.0, which only proposes structures, 2 runs (107 to 108 atoms): 58 to 412 s each on 4 vCPUs (AMD EPYC).", "r²SCAN relaxations of one site, in our DFT code, 2 runs (107 to 108 atoms): 193 to 577 s each on 8 vCPUs (AMD EPYC, AMD EPYC 9755)."]}